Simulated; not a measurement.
{"material": "amorphous Si₂N₂O", "defect": "interstitial Au", "method": "These results are calculated by density functional theory, in the hybrid HSE06 unless a key names another functional. The film is modelled by 6 periodic cells, with no surface, which were chosen from 32 for a low energy, a wide gap and few dangling bonds. First the learned potential PET-MAD-S 1.6 quenched 1 from the melt at about 60 K/ps, with springs to keep hot anions from pairing; learned NEP potentials quenched 5 from the melt at about 4 K/ps and a chosen density, with springs against gas molecules, and the learned PET-MAD-S 1.6 annealed those. r²SCAN then aged each by keeping whichever of over 100 local disturbances lowered it, and r²SCAN+rVV10 relaxed it to zero stress. Plain r²SCAN then relaxed its atoms once more. Each site is a random hollow of a cell. The film only relaxes about the defect, and isn't melted or annealed with it, so an impurity that was there during growth may be bonded otherwise. The search can move the defect by a bond or more, and to another place at each charge. Our plane-wave PAW DFT code relaxed each charge at fixed volume and spin, first in r²SCAN (500 eV) from distorted starts and from the neighbouring charges' structures, and then in HSE06 (450 eV) from the best of those, at the k-point (¼, ¼, ¼), with Γ too for the band edges. Spin–orbit coupling and zero-point motion are left out. Charged cells have Kumagai and Oba's correction, and vertical levels that of Gake et al., both in our own code, with the film's dielectric constants from perturbation theory in r²SCAN, at Γ in one to three of its cells.", "known_error": "In our tests, mostly on vacancies, H and main-group guests in oxides and nitrides, a site's thermodynamic level in HSE06 moved by 0.05 eV in VASP at the same structures (root mean square), by 0.2 in a cell four times as large, and by 0.2 with 60% more starts, which moved a mean of six sites by 0.1. Most hardly moved, and a few by 1 eV or more. Those starts moved HSE06's vertical levels by 0.4 eV, and formation energies in both HSE06 and r²SCAN by 0.2, apart from two sites in Si₃N₄. Where we compared them, HSE06's gaps of such cells lay from about 1.5 eV under measured ones (SiO₂ and AlN) to about 1 over (Nb₂O₅), so whether a level near an edge is in a real film's gap isn't settled.", "check_against_measurements": "We found no measured level of an identified defect in an amorphous nitride. In HSE06, eleven vertical levels in amorphous oxides were 0.9 eV from measured absorption, photoemission and detrapping energies (root mean square), which misses our bar of 0.6, though an absorption also has the attraction that these leave out. The error in a change was 1.2 eV, against 2.1 for predicting none. HSE06's thermodynamic levels in two silicate glasses failed against redox potentials in melts: under 80% of pairs were in order, and changes were worse than predicting none. A melt compensates each charge and these cells don't, and the errors follow the defect's charge, by about 1 eV for each unit.", "definitions": "A level is the Fermi level at which two relaxed charges are equal in energy, whatever barrier lies between them. A vertical level keeps the atoms of its first charge, and has no attraction between electron and hole. Each method's edges are its own highest filled and lowest empty levels of the same cell with nothing added. They can be tail states, and they and the film's own traps can lie on the miscoordinated atoms that a fast quench leaves. U is the level at which a charge gains an electron less that at which it loses one. It is given only at sites where every carrier is on or beside the defect, and the spin on the Au changes in both steps with no bond between anions made or broken, so its mean needn't be the difference of the mean levels. A carrier counts as spread if under about half of it lies in a sphere of 15 atoms' volume. So small a cell can't hold a shallow, hydrogen-like state. A state with no unpaired electron is spin-restricted. Each method has its own state of each charge, which is the lowest that it found, except that one with a spread carrier has to be 0.7 eV lower to count, and one with a carrier trapped elsewhere 0.5 eV. Charges that weren't tried can be lower, as the film itself can trap further carriers. A bond is any contact within 0.45 Å of the covalent radii's sum that no third atom bridges at over 80°. Formation energies have the Fermi level at the method's own valence edge, and exchange atoms with fcc Au. They leave out what the glass itself gained, where undoing the defect shows a gain. If the Au held all the change, its formal valence would be the charge. An atom's spin or share is that in its Voronoi cell.", "charges_tried": ["+2", "+1", "0", "−1"], "charges_left_out_as_too_large_for_the_cell": ["+3"], "site": "3 of 6", "place_angstrom": [10.16, 0.77, 1.27], "the_host_cells_atoms_by_number_of_bonds_in_r2scan": {"N": {"2": 1, "3": 42, "4": 1}, "O": {"2": 22}, "Si": {"4": 44}}, "structure_before_relaxing_made_from_the_r2scan_host": {"lattice_angstrom": [[10.882, 0.043, 0.028], [0.043, 10.531, -0.112], [0.028, -0.112, 10.928]], "positions_angstrom": {"N1": [3.54, 1.75, 7.59], "N2": [4.37, 1.35, 4.31], "N3": [6.91, 5.54, 5.62], "N4": [8.77, 7.48, 9.7], "N5": [7.25, 0.51, 3.97], "N6": [9.35, 7.92, 1.51], "N7": [2.83, 6.59, 3.69], "N8": [6.58, 8.0, 3.61], "N9": [4.87, 3.47, 5.88], "N10": [1.33, 0.74, 10.61], "N11": [2.66, 8.43, 6.0], "N12": [3.5, 10.51, 1.54], "N13": [9.22, 5.3, 0.28], "N14": [0.47, 10.29, 5.78], "N15": [8.69, 10.05, 10.65], "N16": [6.85, 6.48, 1.31], "N17": [10.92, 7.11, 3.71], "N18": [3.89, 5.09, 1.37], "N19": [2.04, 6.16, 10.32], "N20": [1.95, 9.88, 8.11], "N21": [6.34, 1.31, 6.62], "N22": [5.47, 5.63, 9.98], "N23": [1.88, 7.98, 1.6], "N24": [10.77, 5.55, 8.6], "N25": [2.93, 4.0, 3.85], "N26": [4.69, 7.68, 1.34], "N27": [8.09, 1.67, 8.77], "N28": [4.8, 7.43, 5.56], "N29": [6.72, 2.89, 4.08], "N30": [7.58, 9.65, 8.17], "N31": [2.05, 2.85, 5.73], "N32": [10.25, -0.04, 8.55], "N33": [5.35, 5.42, 3.75], "N34": [8.02, 5.11, 8.52], "N35": [9.54, 5.86, 6.01], "N36": [0.86, 2.49, 1.92], "N37": [0.3, 8.65, 10.29], "N38": [3.69, 9.12, 3.49], "N39": [1.55, 3.73, 10.6], "N40": [7.3, 3.44, 10.73], "N41": [10.88, 4.27, 4.09], "N42": [4.73, 9.72, 7.41], "N43": [5.84, 3.13, 8.7], "N44": [8.96, 3.05, 2.29], "O45": [6.29, 0.71, 10.39], "O46": [0.34, 7.77, 7.07], "O47": [1.95, 0.72, 3.89], "O48": [6.03, 8.27, 9.91], "O49": [2.86, 8.91, 10.51], "O50": [10.34, 1.63, 4.09], "O51": [3.95, 7.26, 8.25], "O52": [1.28, 5.48, 6.0], "O53": [9.19, 1.22, 6.46], "O54": [0.64, 2.01, 7.7], "O55": [7.22, 1.41, 1.57], "O56": [8.78, 5.78, 3.1], "O57": [8.95, 8.87, 4.18], "O58": [8.04, 3.49, 6.53], "O59": [10.03, 2.57, 10.71], "O60": [1.28, 5.42, 1.89], "O61": [6.84, 9.31, 5.75], "O62": [6.55, 7.17, 7.9], "O63": [6.74, 9.43, 1.44], "O64": [3.84, 0.51, 9.84], "O65": [0.08, 9.72, 2.98], "O66": [2.2, 4.15, 8.12], "Si67": [9.97, 5.73, 4.25], "Si68": [1.35, 4.88, 9.32], "Si69": [1.69, 7.78, 10.83], "Si70": [1.44, 6.79, 2.74], "Si71": [4.1, 8.18, 6.9], "Si72": [7.39, 8.16, 8.93], "Si73": [6.05, 1.45, 4.75], "Si74": [6.26, 7.97, 1.94], "Si75": [8.14, 5.13, 6.73], "Si76": [8.88, 3.58, 0.58], "Si77": [2.27, 5.05, 0.65], "Si78": [10.57, 2.9, 3.01], "Si79": [2.83, 0.15, 0.1], "Si80": [5.19, 6.1, 0.76], "Si81": [2.08, 2.7, 7.38], "Si82": [3.43, 8.73, 1.81], "Si83": [6.05, 4.27, 4.82], "Si84": [6.04, 6.73, 4.68], "Si85": [7.97, 2.02, 7.12], "Si86": [0.76, 10.09, 9.39], "Si87": [3.78, 5.25, 3.12], "Si88": [1.28, 9.05, 6.69], "Si89": [0.08, 6.16, 6.92], "Si90": [3.43, 7.88, 4.6], "Si91": [3.47, 0.17, 8.29], "Si92": [5.33, 7.04, 9.05], "Si93": [7.73, 2.02, 2.98], "Si94": [10.62, 0.82, 7.11], "Si95": [6.78, 2.12, 9.77], "Si96": [1.5, 4.24, 4.89], "Si97": [6.36, 10.09, 7.05], "Si98": [6.67, 4.49, 9.46], "Si99": [7.17, 0.12, 0.64], "Si100": [3.39, 0.25, 3.37], "Si101": [0.43, 0.3, 4.22], "Si102": [3.54, 2.79, 4.89], "Si103": [10.03, 8.44, 3.06], "Si104": [8.55, 6.32, 1.54], "Si105": [0.7, 2.42, 0.31], "Si106": [5.05, 2.54, 7.3], "Si107": [9.27, 5.8, 9.52], "Si108": [8.68, 0.1, 9.11], "Si109": [9.56, 8.53, 10.86], "Si110": [7.42, 9.37, 4.25], "Au111": [10.16, 0.77, 1.27]}}, "gap_in_hse06_ev": 4.23, "gap_in_r2scan_ev": 3.28, "levels": [{"charges": "+2/+1", "above_valence_edge_in_hse06_ev": -0.72, "below_conduction_edge_in_hse06_ev": 4.95, "above_valence_edge_in_r2scan_ev": -1.22, "notes_on_hse06": ["Here it lies below the valence edge, so charge +2 is at best metastable."]}, {"charges": "+1/0", "above_valence_edge_in_hse06_ev": 2.42, "below_conduction_edge_in_hse06_ev": 1.82, "above_valence_edge_in_r2scan_ev": 1.65}, {"charges": "0/−1", "above_valence_edge_in_hse06_ev": 1.77, "below_conduction_edge_in_hse06_ev": 2.46, "above_valence_edge_in_r2scan_ev": 1.1}, {"charges": "+1/−1", "above_valence_edge_in_hse06_ev": 2.1, "below_conduction_edge_in_hse06_ev": 2.14, "above_valence_edge_in_r2scan_ev": 1.37}], "vertical_levels": [{"from_charge": "+2", "to_charge": "+1", "above_valence_edge_in_hse06_ev": 0.15, "below_conduction_edge_in_hse06_ev": 4.09}, {"from_charge": "+1", "to_charge": "+2", "above_valence_edge_in_hse06_ev": -1.51, "below_conduction_edge_in_hse06_ev": 5.75, "notes_on_hse06": ["Here it lies within the valence band."]}, {"from_charge": "+1", "to_charge": "0", "above_valence_edge_in_hse06_ev": 3.75, "below_conduction_edge_in_hse06_ev": 0.49}, {"from_charge": "0", "to_charge": "+1", "above_valence_edge_in_hse06_ev": 1.04, "below_conduction_edge_in_hse06_ev": 3.2}, {"from_charge": "0", "to_charge": "−1", "above_valence_edge_in_hse06_ev": 3.38, "below_conduction_edge_in_hse06_ev": 0.85}, {"from_charge": "−1", "to_charge": "0", "above_valence_edge_in_hse06_ev": 0.51, "below_conduction_edge_in_hse06_ev": 3.72}], "u_by_charge_in_hse06_ev": {"+1": 3.14, "0": -0.64}, "states_in_hse06": [{"charge": "+2", "unpaired_electrons": 1, "carriers": "on or beside the defect", "formation_energy_in_r2scan_ev": 3.09, "correction_included_in_hse06_ev": 1.74, "bonds_of_the_added_Au": "N at 2.23, N at 2.30, N at 2.40 Å", "atoms_with_most_spin": [{"atom": "N36", "spin": 0.33, "from_the_added_atom_angstrom": 2.2, "bonds": "Si at 1.69, Si at 1.70, Au at 2.23 Å"}, {"atom": "Au111", "spin": 0.3}, {"atom": "N10", "spin": 0.21, "from_the_added_atom_angstrom": 2.4, "bonds": "Si at 1.78, Si at 1.80, Si at 1.82, Au at 2.40 Å"}], "unpaired_electrons_tried_in_either_method": [1], "starts": {"HSE06": 1, "r²SCAN": 12}, "largest_force_ev_per_angstrom": 0.019, "relaxed_positions_of_atoms_that_moved_over_0.15_angstrom": {"N36": [0.69, 2.3, 1.83], "O59": [10.06, 2.74, 10.6], "Si105": [0.72, 2.53, 0.15], "Au111": [10.28, 0.63, 1.24]}}, {"charge": "+1", "unpaired_electrons": 0, "carriers": "on or beside the defect", "lowest_of_the_charges_tried_at_fermi_levels": "below 2.10 eV", "formation_energy_in_r2scan_ev": 1.87, "correction_included_in_hse06_ev": 0.61, "bonds_of_the_added_Au": "N at 2.16, N at 2.25 Å", "unpaired_electrons_tried_in_either_method": [0, 2], "starts": {"HSE06": 2, "r²SCAN": 13}, "largest_force_ev_per_angstrom": 0.027, "relaxed_positions_of_atoms_that_moved_over_0.15_angstrom": {"N36": [0.59, 2.18, 1.82], "O55": [7.01, 1.47, 1.58], "O59": [10.05, 2.76, 10.59], "O65": [0.16, 9.65, 3.08], "Au111": [10.04, 0.6, 1.23]}}, {"charge": "0", "unpaired_electrons": 1, "carriers": "on or beside the defect", "formation_energy_in_r2scan_ev": 3.52, "bonds_of_the_added_Au": "N at 2.50, Si at 2.69 Å", "atoms_with_most_spin": [{"atom": "Au111", "spin": 0.4}, {"atom": "N15", "spin": 0.12, "from_the_added_atom_angstrom": 2.6, "bonds": "Si at 1.73, Si at 1.73, Si at 1.78 Å"}], "unpaired_electrons_tried_in_either_method": [1], "starts": {"HSE06": 2, "r²SCAN": 16}, "largest_force_ev_per_angstrom": 0.018, "relaxed_positions_of_atoms_that_moved_over_0.15_angstrom": {"N15": [8.54, 9.99, 10.57], "N36": [0.75, 2.35, 1.88], "O55": [7.07, 1.45, 1.54], "O65": [0.34, 9.5, 3.31], "Au111": [10.24, 0.35, 1.5]}}, {"charge": "−1", "unpaired_electrons": 0, "carriers": "on or beside the defect", "lowest_of_the_charges_tried_at_fermi_levels": "above 2.10 eV", "formation_energy_in_r2scan_ev": 4.62, "correction_included_in_hse06_ev": -0.08, "bonds_of_the_added_Au": "Si at 2.38, Si at 2.79 Å", "other_minima": [{"uncorrected_energy_over_this_in_hse06_ev": 0.22, "unpaired_electrons": 0}], "unpaired_electrons_tried_in_either_method": [0], "starts": {"HSE06": 2, "r²SCAN": 13}, "largest_force_ev_per_angstrom": 0.015, "relaxed_positions_of_atoms_that_moved_over_0.15_angstrom": {"N15": [8.37, 9.65, 10.31], "N30": [7.59, 9.65, 7.98], "N36": [0.73, 2.39, 1.9], "O55": [6.7, 1.55, 1.65], "O61": [6.69, 9.34, 5.62], "O62": [6.67, 7.24, 7.98], "O65": [0.21, 9.64, 3.12], "Si72": [7.47, 8.33, 9.11], "Si99": [7.32, 0.22, 0.79], "Au111": [9.55, 0.51, 1.59]}}]}